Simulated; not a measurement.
{"formula": "EuSO4", "space_group": "Pnma", "property": "lattice thermal conductivity", "of": {"temperature_K": 300}, "method": {"name": "harmonic phonons by finite displacements in r²SCAN", "program": "Our DFT code for the forces and phonopy 4.13 for the interpolation, with our own scripts for the force constants and sums", "known_error": "In our tests of r²SCAN, 11 of 136 crystals with a measured structure had an imaginary mode, and in 7 crystals whose lowest mode was at 20i to 73i cm⁻¹, VASP's lay within 9 cm⁻¹ of it."}, "notes": ["The remaining notes are on the crystal's structure and ground state.", "r²SCAN can make the volume of a compound of divalent Eu 5% too small.", "Going by its formulas, the lowest mixture of competing phases holds more trivalent Eu than the crystal does. r²SCAN binds that ion too weakly, and so puts the crystal too low against that mixture, by up to about 100 meV per atom.", "r²SCAN puts europium's filled 4f states too high, so the real gap may be much wider than r²SCAN's.", "r²SCAN can choose the wrong magnetic order, or give one to a crystal that really has none."], "caution": "Some of these results are doubtful; see the notes after them.", "values": {"conductivity_W_per_m_K": null}, "structure": {"cell": {"a": 8.35, "b": 5.353, "c": 6.881}, "sites": [["Eu", "4c", 0.184, 0.25, 0.1569], ["S", "4c", 0.0632, 0.25, 0.6842], ["O", "4c", 0.1961, 0.25, 0.5424], ["O", "4c", 0.406, 0.25, 0.9099], ["O", "8d", 0.0783, 0.0248, 0.8107]], "relaxed_in": "r²SCAN", "starting_structure": "a calculated one from the Materials Project"}, "ground_state": {"method": "r²SCAN", "program": "our DFT code", "energy_above_hull_meV_per_atom": 0, "magnetic_order": "ferromagnetic", "kind_of_order_is_decided_in_this_method": false}, "notes_on_the_results": {"notes": ["No conductivity was calculated, since the Boltzmann equation needs every phonon to be real.", "There are imaginary modes at 1 of the 8 wavevectors that were calculated. The lowest calculated mode is 18i cm⁻¹ at Γ. It has 72% of its kinetic energy on Eu and 28% on O, and moves the atoms mostly along b. O moves furthest. So the crystal would probably distort at 0 K, unless zero-point motion prevents it. Heat can make such a structure stable, which harmonic phonons can't show.", "The remaining notes are on the crystal's structure and ground state.", "The magnetic order is undecided, since the lowest states are too close to rank with confidence.", "The gap depends on the order: in r²SCAN and on the same k-points, another state, with a net moment of 3.5 μB per formula unit, has a gap that is 0.09 eV wider."]}, "run_times": {"this_property": ["Our DFT code, r²SCAN single point, 94 runs (spin-polarised): from 24 s (24 atoms, 96 k-points) to 2.1 min (48 atoms, 48 k-points) on 16 vCPUs (AMD EPYC), summing to 2.0 h.", "Our DFT code, PBEsol+U single point (24 atoms, 36 k-points, spin-polarised): 18 s on 4 vCPUs (AMD EPYC).", "Our DFT code, PBEsol+U single point (24 atoms, 120 k-points, spin-polarised): 12 s on 16 vCPUs (AMD EPYC).", "Our DFT code, PBEsol+U relaxation (24 atoms, 36 k-points, spin-polarised, 5 steps): 13 s on 16 vCPUs (AMD EPYC).", "Our DFT code, PBEsol+U single point with band energies, 3 runs (24 atoms, 120 k-points, spin-polarised): from 13 s (bands at 15 k-points) to 21 s (bands at 74 k-points) on 16 vCPUs (AMD EPYC), summing to 53 s.", "Our DFT code, PBEsol+U DFPT permittivity and Born charges with their ground state (24 atoms, 36 k-points, further k-points of its own for the field's response, spin-polarised): 31 s on 16 vCPUs (AMD EPYC).", "phonopy, phonon spectrum and thermal properties from given force constants (24 atoms): 10 s on 4 vCPUs (Intel Xeon).", "phonopy, phonon density of states from given force constants (24 atoms): 2 s on 4 vCPUs (Intel Xeon).", "Together these used 33 vCPU-hours."]}}